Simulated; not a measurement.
{"formula": "Rb3KVCl6", "space_group": "R-3c", "property": "magnetic ground state among collinear orders", "method": {"name": "r²SCAN+U+rVV10 (U = 1 eV on V)", "program": "dft", "known_error": "On oxides and halides with a U in our tests, it told rightly whether a magnet has a net moment or is an antiferromagnet in 158 of 184, missed measured ordered moments by 0.3 μB on average, and gave an order to 10 of 11 that really have none. Its competing phases and elements may have used any of our builds. Put on one zero, their energies agreed within 0.13 meV per atom in nine of ten, but about one magnetic run in fifty ended in another state."}, "notes": ["The moments are spins alone, and a site's is that within a sphere whose radius is about 0.4 of its atom's shortest bond.", "In our tests on five chlorides and bromides, the gap in r²SCAN with a U was up to 1.5 eV too narrow."], "caution": "Some of these results are doubtful; see the notes after them.", "values": {"magnetic_order": "antiferromagnetic", "kind_of_order_is_decided_in_this_method": false, "net_moment_μB_per_formula_unit": 0.0, "site_moments_μB": {"V": [2.52, -2.52]}, "list_of_orders": [{"order": "the ground state's order (spins opposed in all of the V–V pairs at 7.45 Å and all at 7.48 Å)", "energy_meV_per_magnetic_atom": -0.2}, {"order": "spins opposed in all of the V–V pairs at 7.45 Å and 1/3 at 7.48 Å", "energy_meV_per_magnetic_atom": -0.1}, {"order": "spins opposed in half of the V–V pairs at 7.45 Å and half at 7.48 Å", "energy_meV_per_magnetic_atom": -0.1}, {"order": "spins opposed in none of the V–V pairs at 7.45 Å and 2/3 at 7.48 Å", "energy_meV_per_magnetic_atom": 0.0}, {"order": "parallel spins", "energy_meV_per_magnetic_atom": 0}]}, "structure": {"cell": {"a": 12.23, "c": 14.894}, "sites": [["Rb", "18e", 0.3709, 0, 0.25], ["K", "6a", 0, 0, 0.25], ["V", "6b", 0, 0, 0], ["Cl", "36f", 0.0241, 0.1789, 0.4006]], "relaxed_in": "r²SCAN+U+rVV10 (U = 1 eV on V)", "starting_structure": "a guess, made by putting other elements into another crystal's structure, and relaxing or resizing it with learned potentials"}, "ground_state": {"method": "r²SCAN+U+rVV10", "program": "dft", "energy_above_hull_meV_per_atom": 0}, "notes_on_the_results": {"notes": ["By their coarse meshes of k-points, the list's energies can be several meV off.", "The magnetic order is undecided, since the lowest states are too close to rank with confidence. One of them has a net moment of 3.0 μB per formula unit, and the values are for another. Spins are opposed in all of the V–V pairs at 7.45 Å and in all at 7.48 Å. The spins form alternating (101) layers, 4.3 Å apart. With its spins parallel, the net moment is 3.00 μB per formula unit, which counts the spin outside the spheres too. The spins lie 7.4 Å or more apart and hardly couple, so they would be paramagnetic at all but the lowest temperatures.", "This is the lowest state found from six collinear starts. The list's distances and energies, per V, are from rougher runs with fewer k-points, on the structure relaxed from parallel spins. With the full k-points, and relaxed only where that promised a gain, this state lies 0.2 meV per V below parallel spins. Relaxing this order promised next to no gain, so its structure is the one to which the parallel start relaxed. The gap depends on the order: in r²SCAN+U+rVV10 and on the same k-points, another state, with a net moment of 3.0 μB per formula unit, has a gap that is 0.07 eV narrower. The list leaves out the state without moments, which lies at +3250."]}}